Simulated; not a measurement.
{"formula": "C15H14F3N3O3", "space_group": "P-1", "property": "band gap", "method": {"name": "HSE06, without phonons or spin–orbit coupling, but for the values that name the coupling", "program": "dft", "known_error": ""}, "notes": ["HSE06's band edges were sought on its k-mesh, at points where the ground state's bands lie at or near their edges, and where its own levels pointed to a narrower gap. So a place that symmetry doesn't fix is usually taken from those bands, and is only rough.", "Coordinates of k are in the reciprocal axes of the conventional cell."], "values": {"band_gap_eV": 3.76, "gap_type": "indirect, but nearly direct", "valence_top_at": "zone-boundary point k = (0.5, 0.5, 0)", "conduction_bottom_at": "zone-boundary point k = (0, 0.5, 0.5)", "least_direct_gap_eV": 3.79, "least_direct_gap_at": "near k = (0.02, 0.15, −0.07)", "band_gap_with_spin_orbit_eV": 3.76}, "structure": {"cell": {"a": 6.156, "b": 9.426, "c": 13.139, "alpha": 74.94, "beta": 83.81, "gamma": 83.05}, "sites": [["C", "2i", 0.0093, 0.3164, 0.2833], ["C", "2i", 0.0195, 0.9403, 0.6332], ["C", "2i", 0.0358, 0.1526, 0.0854], ["C", "2i", 0.0535, 0.5591, 0.7616], ["C", "2i", 0.1294, 0.3236, 0.6383], ["C", "2i", 0.1294, 1.0103, 0.1278], ["C", "2i", 0.131, 0.4085, 0.8116], ["C", "2i", 0.1909, 0.832, 0.9137], ["C", "2i", 0.207, 0.0731, 0.8349], ["C", "2i", 0.251, 0.3229, 0.7348], ["C", "2i", 0.2824, 0.436, 0.5691], ["C", "2i", 0.3239, 0.1492, 0.359], ["C", "2i", 0.319, 0.6859, 0.9592], ["C", "2i", 0.3437, 0.981, 0.3871], ["C", "2i", 0.435, 0.4009, 0.6609], ["H", "2i", -0.0094, 0.3498, 0.8513], ["H", "2i", 0.0464, 0.6434, 0.3565], ["H", "2i", 0.1339, 0.2445, 0.055], ["H", "2i", 0.1575, 0.2167, 0.6192], ["H", "2i", 0.2057, 0.5492, 0.5525], ["H", "2i", 0.242, 0.4071, 0.8716], ["H", "2i", 0.3064, 0.987, 0.1294], ["H", "2i", 0.3552, 0.4119, 0.4954], ["H", "2i", 0.3414, 0.1942, 0.4262], ["H", "2i", 0.4183, 0.9375, 0.3211], ["H", "2i", 0.4279, 0.93, 0.4578], ["H", "2i", 0.4383, 0.1949, 0.2931], ["H", "2i", 0.4245, 0.6777, 0.3496], ["H", "2i", 0.4912, 0.4933, 0.6832], ["O", "2i", 0.1189, 0.9426, 0.4087], ["O", "2i", 0.2137, 0.9458, 0.6365], ["O", "2i", 0.3389, 0.1797, 0.7955], ["N", "2i", 0.0099, 0.8969, 0.1683], ["N", "2i", 0.0968, 0.1815, 0.3298], ["N", "2i", 0.3151, 0.9423, 0.8753], ["F", "2i", 0.1902, 0.5751, 0.9905], ["F", "2i", 0.4191, 0.6925, 0.044], ["F", "2i", 0.4768, 0.6493, 0.8889]], "relaxed_in": "r²SCAN+rVV10", "starting_structure": "a measured one from the Crystallography Open Database"}, "ground_state": {"method": "r²SCAN+rVV10", "program": "dft", "energy_above_hull_meV_per_atom": 363, "band_gap_eV": 2.81, "magnetic_order": "none"}, "notes_on_the_results": {"notes": ["Spin–orbit coupling doesn't change the gap in r²SCAN on this structure, and so is taken not to change HSE06's.", "The remaining notes are on the crystal's structure and ground state.", "Its volume ends 5% smaller than in the measured structure from which it began. The calculation leaves out thermal and zero-point expansion."]}, "run_times": {"this_property": ["HSE06 single point with band energies (76 atoms, 12 k-points, bands at 5 k-points): 82 s on 32 vCPUs (Intel Xeon).", "r²SCAN single point, 2 runs (76 atoms): 7 s (18 k-points) and 50 s (64 k-points) on 16 vCPUs.", "r²SCAN single point with band energies, 2 runs (76 atoms, 18 k-points): 39 s (bands at 68 k-points) and 83 s (bands at 88 k-points) on 16 vCPUs (Intel Xeon).", "r²SCAN+SOC single point with band energies (76 atoms, 18 k-points, with a search for the band edges over many further k-points): 76 s on 16 vCPUs (Intel Xeon).", "Together these used 1.9 vCPU-hours.", "Of these, the runs added for a study of the band edges with spin–orbit coupling (methods run: r²SCAN, r²SCAN+SOC) used 68 vCPU-minutes.", "A calculation may also rest on runs that weren't added for it."]}}